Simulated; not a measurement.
{"formula": "CaAg2ZrF8", "space_group": "I-4", "property": "surface energy and band edges", "of": {"face": "(1 0 3)", "terminations": ["2 F, with Ag at 0.26 Å beneath it as cut", "F, with AgF at 0.29 Å beneath it as cut"]}, "method": {"name": "r²SCAN on a slab", "program": "dft"}, "notes": ["The cut parts a slightly buckled plane of atoms, and a face that ends in the whole plane can have very different values.", "The slab's two sides differ, so its energy and stress are their means, and any pair of numbers is in the order of the terminations.", "The slab is bare and stoichiometric. A learned potential (PET-OMat) chose its cut.", "The remaining notes are on the crystal's structure and ground state.", "r²SCAN puts Cu's and Ag's filled d levels too high, so such a compound's gap is typically 1 to 2 eV too narrow, and can close."], "caution": "Some of these results are doubtful; see the notes after them.", "structure": {"cell": {"a": 5.786, "c": 10.051}, "sites": [["Ag", "2a", 0, 0, 0], ["Ag", "2c", 0, 0.5, 0.25], ["Ca", "2b", 0, 0, 0.5], ["Zr", "2d", 0, 0.5, 0.75], ["F", "8g", 0.1566, 0.3341, 0.9172], ["F", "8g", 0.1869, 0.2121, 0.679]], "relaxed_in": "r²SCAN", "starting_structure": "a calculated one, made by putting other elements into a structure from the Materials Project or the Crystallography Open Database and relaxing it with the learned potential PET-OMat", "slab": {"atoms": 72, "thickness_A": 17.4, "surface_cell": {"a": 5.79, "b": 10.44, "gamma": 106.1}}}, "values": {"mean_surface_energy_J_per_m2": null, "ionisation_energy_eV": null, "electron_affinity_eV": null}, "ground_state": {"method": "r²SCAN", "program": "dft", "energy_above_hull_meV_per_atom": 36, "magnetic_order": "none"}, "notes_on_the_results": {"notes": ["As cut, the slab has an electric field inside, from a polar cut or from charge that passes between its sides, and it wasn't relaxed. Another termination of this face needn't have one. Such a field tilts a slab's levels, and makes its energy depend on its thickness. So its figures are unreliable, and none is given as a value.", "The cut breaks 5.2 Ca–F (2.36 to 2.43 Å), 5.2 Zr–F (2.11 to 2.14 Å) and 3.4 Ag–F (2.29 to 2.30 Å) bonds per nm², for the two new faces together."], "on_the_method": {"known_error": "None applies, since it gives no value."}}, "run_times": {"this_property": ["The learned potential PET-OMat, first guess at the structure, which DFT may not use (12 atoms): 8 s on 4 vCPUs (Intel Xeon).", "The learned potential PET-OMat, screening and relaxations of candidate slabs, 5 runs (at most 128 atoms): from 1.9 min (1 face) to 8.2 min (12 faces) on 16 vCPUs, summing to 20 min.", "r²SCAN single point, 21 runs: from 6 s (48 atoms, 4 k-points, cell with vacuum) to 15 min (72 atoms, 60 k-points, cell with vacuum) on 16 vCPUs, summing to 58 min.", "r²SCAN single point, 6 runs: from 20 s (12 atoms, 96 k-points) to 53 s (24 atoms, 36 k-points) on 4 vCPUs (Intel Xeon), summing to 3.3 min.", "r²SCAN relaxation in a fixed cell, 4 runs (6 k-points, cell with vacuum): from 34 s (72 atoms, 8 steps) to 1.8 min (72 atoms, 10 steps) on 16 vCPUs, summing to 4.1 min.", "r²SCAN single point with band energies, 2 runs (72 atoms, cell with vacuum): 3.2 min (12 k-points, bands at 20 k-points) and 3.3 min (8 k-points, bands at 18 k-points) on 16 vCPUs (Intel Xeon).", "r²SCAN single point with band energies (12 atoms, 4×4×4 k-mesh, bands at 1 k-point): 16 s on 4 vCPUs (Intel Xeon).", "HSE06 single point with band energies (12 atoms, 4×4×4 k-mesh, bands at 1 k-point): 29 s on 16 vCPUs (AMD EPYC).", "HSE06 single point, 2 runs (48 atoms, cell with vacuum): 81 s (4 k-points) and 2.6 min (6 k-points) on 16 vCPUs (Intel Xeon).", "Together these used 25 vCPU-hours.", "These runs were for 7 cuts of its faces together."]}}